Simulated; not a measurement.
{"step": "IrF6* + AlH3* → IrF5* + AlH3F*", "face": "Ir(111)", "about": "Part of a network of reactions for the thermal atomic layer deposition of Ir on itself. The slab was cut from the crystal at rev-vdW-DF2's lattice (a = 3.859 Å), and is 11.1 Å thick, with its lowest 67% of atoms held. In rev-vdW-DF2's tests of this slab with Cl, CO and an adatom, a finer k-mesh than the energies' moved an energy of adsorption by up to 0.02 eV (1.0%), a wider cell (where the site was the same) by 0.05 eV (2.3%), and more held layers by 0.06 eV (2.9%), where the percentages are of those energies' mean size.", "method": "Plane-wave PAW DFT in our DFT code. rev-vdW-DF2 made the structures and vibrations, from starts that learned potentials proposed, and r²SCAN+rVV10, optB88-vdW and RPBE are single points on those structures. optB88-vdW is close kin to rev-vdW-DF2, so their agreement shows little, and RPBE has no dispersion, so it binds large fragments too weakly. A star marks what is adsorbed. Each fragment is alone in its cell on a clean face, where a film that grows is crowded and rough. Energies are electronic, with no zero-point energy unless they say so. The slab is Ir96, with its lowest 64 atoms held, in a cell of 1.03 nm² by 27.5 Å, with a dipole correction. Its k-mesh is 2×2 shifted for structures and 3×3 shifted for energies, which are extrapolated from a Gaussian smearing of 0.2 eV. Each energy had a search for lower electronic states. rev-vdW-DF2's also tested for a magnet, and the other methods have spin only where it found one. Wavenumbers are with the slab held still, so by the reduced mass the stretch of a bond to one of its atoms is too low, by up to about half where that atom is much the lighter. Reactants and products are each at their lowest found, and apart, from runs that aren't among those timed here. For a metal complex that any cycle doses, a whole silane, H2, O2, O3 and N2O, that is only among the forms in which it lands from the gas. Atoms count as bonded within 1.22 times the sum of their covalent radii plus 0.1 Å, and hollows of different stacking aren't told apart.", "search": "The learned potential PET-MAD began 36 scans and 80 guesses with the bonds half made, and refined the lowest, which it also tried at 24 other places. Another learned potential climbed from 32 copies of the lowest tops. DFT tried 2 of the lowest paths, and a lower one may exist. Moves between sites and conformers are taken to be faster than the step. One calculator jumped between all these structures, which is the likely cause of any warning on its trajectory's energy.", "known_errors": ["Against 15 barriers of small molecules on Ru, Rh, Ir and NiAl, derived from measurements (three are those of functionals that match molecular beams, one of them RPBE), the mean absolute error was 0.41 eV (46% of the mean size) in rev-vdW-DF2, 0.50 (55%) in r²SCAN+rVV10, 0.35 (39%) in optB88-vdW and 0.16 (18%) in RPBE. On average rev-vdW-DF2 put the 7 from the gas 0.56 eV (77%) too low, the 5 splittings on the surface 0.29 eV (31%) too low and the 3 recombinations 0.28 eV (22%) too high. In rev-vdW-DF2, 29 differences between them of over 0.2 eV (0.87 on average) were 58% off, and 86% had the right sign. So rev-vdW-DF2 missed our pass mark (0.2 eV and 25%, with differences under 50% off and 85% right in sign). RPBE met it. Trends between faces are barely tested. No measured case had a halogen, a precursor or a large ligand, or was on Mo or a silicide.", "In all 26 whole reactions that were checked against tabulated enthalpies (of metal halides, carbonyls and RuO₄), all four methods put the way from the gaseous precursor to the film too far uphill, by a mean 1.6 to 1.9 eV a molecule (47% to 57% of the mean size). Their spread doesn't show this error, and how it's shared among the steps is unknown.", "A random 162 steps were searched again on PET-MAD alone, about three times as hard and from another seed. In rev-vdW-DF2 its top was over 0.1 eV lower (about 14% of a typical barrier) in 24, and that much higher in 11. Only 10 of the lower ones were converged saddles that lead to the products, and those were at most 0.5 eV lower.", "As a test of the program alone, VASP made r²SCAN+rVV10 single points on the same structures for 1099 steps of smaller fragments without spin. Its barriers differed from our DFT code's by a mean 0.004 eV (0.6% of their mean size), and by at most 0.03."], "outcome": "The top is a saddle that was converged on DFT's forces, with a negative curvature along its mode. DFT relaxations from its two sides gave the structures before and after it. Those could stop at 0.05 eV/Å, so either may be a shelf and no true minimum.", "top_above_the_reactants_eV": {"rev-vdW-DF2": 0.41, "r²SCAN+rVV10": 0.37, "optB88-vdW": 0.47, "RPBE": 0.91, "range": "0.54 eV, 100% of their mean size (0.10 eV without RPBE)"}, "reaction_energy_eV": {"rev-vdW-DF2": -3.12, "r²SCAN+rVV10": -3.39, "optB88-vdW": -3.0, "RPBE": -2.72, "range": "0.67 eV, 22% of their mean size (0.39 eV without RPBE)", "signs": "agree"}, "rates": {"about": "By transition-state theory, at kT/h over the highest in free energy of the top and the two sides, with no tunnelling, diffusion or count of equivalent paths. Where two fragments meet, a constant is per site, and is to be multiplied by both coverages. The adsorbate's atoms vibrate harmonically on a rigid slab, with imaginary modes and those under 50 cm⁻¹ raised to that, which understates the entropy of what is loosely bound.", "°C": [200, 300, 400], "forward": {"rev-vdW-DF2_zero_point_change_to_the_top_eV": -0.05, "rev-vdW-DF2_prefactor_over_the_top_at_300_°C_per_s": "1.4e+12", "log10_rate_constant_per_s": {"rev-vdW-DF2": [8.3, 9.0, 9.5], "r²SCAN+rVV10": [8.7, 9.3, 9.8], "optB88-vdW": [7.6, 8.4, 9.0], "RPBE": [2.9, 4.5, 5.7], "range": [5.8, 4.8, 4.1], "range_without_RPBE": [1.1, 0.9, 0.8]}}, "backward": {"rev-vdW-DF2_zero_point_change_to_the_top_eV": -0.05, "rev-vdW-DF2_prefactor_over_the_top_at_300_°C_per_s": "1.1e+12", "log10_rate_constant_per_s": {"rev-vdW-DF2": [-24.9, -18.5, -13.9], "r²SCAN+rVV10": [-27.4, -20.5, -15.7], "optB88-vdW": [-24.4, -18.0, -13.5], "RPBE": [-26.1, -19.4, -14.7], "range": [3.0, 2.5, 2.2], "range_without_RPBE": [3.0, 2.5, 2.2]}}}, "in_rev-vdW-DF2": {"apart": {"IrF6*": "F to 1 Ir (×3)", "AlH3*": "Al to 3 Ir; H to 1 Ir (×2)", "AlH3F*": "Al to 3 Ir; H to 1 Ir (×3)", "IrF5*": "Ir to 2 Ir; F to 1 Ir (×4)"}, "along_the_path": {"before": {"eV_against_the_top_on_the_structures_mesh": -0.06, "parting_Ir1–F5_Å": 2.2, "forming_F5–Al8_Å": 3.69, "bonded": "Ir to 1 Ir; F to 1 Ir (×3); Al to 3 Ir; H to 1 Ir (×3)"}, "top": {"eV_against_the_top_on_the_structures_mesh": 0.0, "parting_Ir1–F5_Å": 2.56, "forming_F5–Al8_Å": 3.44, "bonded": "Ir to 1 Ir; F to 1 Ir (×3); Al to 3 Ir; H to 1 Ir (×3)"}, "after": {"eV_against_the_top_on_the_structures_mesh": -3.19, "parting_Ir1–F5_Å": 5.84, "forming_F5–Al8_Å": 1.64, "bonded": "Ir to 1 Ir; F to 1 Ir (×3); Al to 3 Ir; H to 1 Ir (×3)"}}, "at_the_top": {"bonds_to_the_slab_Å": {"Ir1–Ir(s)": [2.57], "F4–Ir(s)": [2.1], "F5–Ir(s)": [2.01], "F7–Ir(s)": [2.1], "Al8–Ir(s)": [2.44, 2.45, 2.46], "H9–Ir(s)": [1.68], "H10–Ir(s)": [1.68], "H11–Ir(s)": [1.68]}, "own_bonds_Å": {"Ir1–F2": 1.89, "Ir1–F3": 1.89, "Ir1–F4": 2.16, "Ir1–F6": 1.9, "Ir1–F7": 2.15, "Al8–H9": 1.89, "Al8–H10": 1.88, "Al8–H11": 1.89}, "bader_charge_e": -0.43, "bader_charges_e": {"Ir1": 1.74, "F2": -0.51, "F3": -0.5, "F4": -0.58, "F5": -0.58, "F6": -0.49, "F7": -0.58, "Al8": 1.92}, "work_function_eV": {"clean": 5.75, "with_it": 6.42}, "d_band_centre_of_the_bonded_atoms_when_clean_eV": -2.13, "largest_move_of_a_slab_atom_Å": 0.15, "wavenumbers_cm-1": "115i 57 59 89 103 117 120 181 183 207 212 213 217 237 265 292 297 302 347 365 389 403 407 459 584 599 615 688 728 752 1680 1704 1708", "structure_Å": "Ir1 0.00 0.00 2.60; F2 0.75 1.50 3.47; F3 -1.67 0.11 3.48; F4 2.08 -0.06 2.04; F5 -1.23 2.16 2.00; F6 0.77 -1.33 3.71; F7 -1.01 -1.82 2.05; Al8 -1.41 5.59 1.89; H9 -3.02 4.62 1.77; H10 -1.44 7.46 1.77; H11 0.20 4.63 1.76; Ir(s) -0.06 0.11 0.04; Ir(s) 2.66 0.13 0.03; Ir(s) -1.41 2.43 0.02; Ir(s) -1.40 -2.24 0.02; Ir(s) -2.87 4.79 0.11; Ir(s) 0.05 4.80 0.10; Ir(s) -1.41 7.27 0.10"}}, "notes": ["IrF6* is taken as it lands from the gas, with no full bond from its Ir to the slab. A form with one may be much lower, and may be the one in which it lands on another face."], "run_times": ["a search for a fragment's poses with the learned potential PET-MAD (103 atoms): 430 s on 16 vCPUs (AMD EPYC).", "a search for a step's saddles with the learned potential PET-MAD (107 atoms): 3,267 s on 16 vCPUs (AMD EPYC).", "rev-vdW-DF2 search for a saddle and its ends in our DFT code, with the learned potential PET-MAD choosing the steps (107 atoms): 1,581 s on 16 vCPUs (AMD EPYC).", "rev-vdW-DF2 relaxation of a slab in our DFT code (96 atoms): 58 s on 16 vCPUs (AMD EPYC).", "rev-vdW-DF2 single point on a slab in our DFT code, with a search for lower electronic states, 3 runs (96 to 107 atoms): 30 to 686 s each on 16 vCPUs (AMD EPYC).", "r²SCAN+rVV10 single point on a slab in our DFT code, with a search for lower electronic states, 2 runs (96 to 107 atoms): 206 to 1,377 s each on 16 vCPUs (AMD EPYC, Intel Xeon).", "optB88-vdW single point on a slab in our DFT code, with a search for lower electronic states, 2 runs (96 to 107 atoms): 52 to 84 s each on 16 vCPUs (AMD EPYC).", "RPBE single point on a slab in our DFT code, with a search for lower electronic states, 2 runs (96 to 107 atoms): 39 to 60 s each on 16 vCPUs (AMD EPYC).", "searches for saddles and their ends with a learned potential, and not DFT (107 atoms): 26 s on one shared H100.", "rev-vdW-DF2 force constants of an adsorbate by finite differences in our DFT code, 2 runs (107 atoms): 806 to 2,349 s each on 16 vCPUs (AMD EPYC, Intel Xeon)."]}